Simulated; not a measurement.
{"formula": "Sr6Nb2O11", "space_group": "P1", "property": "electronic permittivity and Born charges", "method": {"name": "HSE06 perturbation theory, with the ions held, on the structure from r²SCAN", "program": "dft", "known_error": "In our tests of HSE06 on 19 crystals without moments, the electronic permittivity was typically 2% from the measured one, and at worst 35% too low."}, "notes": ["The indices and the reflectance, at normal incidence, hold well below the gap and above the vibrations, and the polarisability is by Clausius and Mossotti's relation. A single permittivity is a mean over directions, and the single index and the reflectance follow from the mean electronic permittivity. The principal indices are listed lowest first, and the birefringence is their spread.", "Tensors have x along a and y in the plane of a and b, and a Born tensor is that of the atom at its site's listed position, with a row for each direction of the field. An element's sites are numbered in the structure's order.", "The structure's stability wasn't tested in HSE06.", "The remaining notes are on the crystal's structure and ground state.", "In a wide-gap oxide of Ti, V, Nb, Ta, Mo or W, the gap in r²SCAN is typically 0 to 15% below the measured edge of absorption, by our tests."], "values": {"electronic_permittivity": 3.58, "refractive_index": 1.89, "principal_refractive_indices": [1.878, 1.897, 1.899], "birefringence": 0.021, "reflectance_below_the_gap": 0.095, "electronic_polarisability_Å3_per_formula_unit": 32.3, "electronic_permittivity_tensor": [[3.55, 0.04, -0.01], [0.04, 3.58, 0], [-0.01, 0, 3.61]], "born_charges_e": [{"site": "Sr1", "mean": 2.77, "tensor": [[2.63, 0.04, -0.18], [0.23, 2.73, 0.13], [0.16, 0.03, 2.94]]}, {"site": "Sr2", "mean": 2.47, "tensor": [[2.66, 0.07, 0.03], [-0.01, 2.55, 0.01], [-0.11, 0.02, 2.19]]}, {"site": "Sr3", "mean": 2.46, "tensor": [[2.69, -0.01, -0.11], [0.05, 2.52, 0.04], [-0.11, -0.12, 2.18]]}, {"site": "Sr4", "mean": 2.77, "tensor": [[2.63, -0.06, 0.16], [-0.25, 2.73, 0.12], [-0.16, 0.03, 2.94]]}, {"site": "Sr5", "mean": 2.44, "tensor": [[2.11, -0.24, -0.26], [-0.21, 2.31, -0.11], [-0.21, -0.12, 2.9]]}, {"site": "Sr6", "mean": 2.44, "tensor": [[2.45, -0.02, -0.07], [-0.05, 1.93, 0.25], [-0.02, 0.18, 2.93]]}, {"site": "Sr7", "mean": 2.78, "tensor": [[2.8, 0.12, -0.08], [-0.1, 2.59, -0.22], [-0.13, 0.12, 2.95]]}, {"site": "Sr8", "mean": 2.46, "tensor": [[2.57, -0.03, -0.09], [0.08, 2.61, 0.02], [0.05, 0.09, 2.19]]}, {"site": "Sr9", "mean": 2.46, "tensor": [[2.61, 0.04, 0.07], [-0.07, 2.58, 0.04], [-0.07, 0.1, 2.18]]}, {"site": "Sr10", "mean": 2.78, "tensor": [[2.63, -0.04, -0.22], [0.18, 2.75, 0.04], [0.09, -0.15, 2.95]]}, {"site": "Sr11", "mean": 2.43, "tensor": [[2.05, 0.2, 0.21], [0.23, 2.33, -0.16], [0.19, -0.09, 2.92]]}, {"site": "Sr12", "mean": 2.44, "tensor": [[2.11, 0.23, 0.24], [0.21, 2.31, -0.11], [0.18, -0.12, 2.9]]}, {"site": "Nb1", "mean": 4.87, "tensor": [[5.58, 0.88, -0.03], [0.88, 4.57, 0.01], [-0.25, -0.11, 4.45]]}, {"site": "Nb2", "mean": 6.09, "tensor": [[6.19, 0.11, -0.13], [0, 6.17, 0.02], [-0.09, 0.04, 5.92]]}, {"site": "Nb3", "mean": 4.9, "tensor": [[4.09, 0, -0.01], [0.01, 6.06, 0.11], [0, 0.33, 4.53]]}, {"site": "Nb4", "mean": 6.09, "tensor": [[6.19, -0.07, 0.08], [0.04, 6.15, -0.02], [0.09, -0.03, 5.92]]}, {"site": "O1", "mean": -2.18, "tensor": [[-2.93, 0, 0], [0, -1.89, -0.16], [0, -0.16, -1.73]]}, {"site": "O2", "mean": -2.46, "tensor": [[-2.97, 0.48, -0.84], [0.47, -1.89, 0.29], [-0.78, 0.26, -2.52]]}, {"site": "O3", "mean": -2.45, "tensor": [[-3.04, -0.44, 0.77], [-0.4, -1.87, 0.31], [0.69, 0.28, -2.43]]}, {"site": "O4", "mean": -2.51, "tensor": [[-1.89, 0.33, 0.21], [0.32, -3.12, -0.99], [0.17, -0.87, -2.53]]}, {"site": "O5", "mean": -2.49, "tensor": [[-2.57, 0.74, -0.7], [0.74, -2.48, 0.59], [-0.6, 0.51, -2.43]]}, {"site": "O6", "mean": -2.18, "tensor": [[-1.46, -0.17, 0.07], [-0.19, -2.14, -1.07], [0.1, -1.19, -2.93]]}, {"site": "O7", "mean": -2.42, "tensor": [[-3.01, -0.92, 0.36], [-0.82, -2.22, 0.54], [0.44, 0.55, -2.03]]}, {"site": "O8", "mean": -2.17, "tensor": [[-2.11, 0.2, -0.88], [0.22, -1.47, 0.57], [-0.96, 0.68, -2.94]]}, {"site": "O9", "mean": -2.51, "tensor": [[-2.7, -0.78, 0.64], [-0.86, -2.45, 0.61], [0.63, 0.62, -2.39]]}, {"site": "O10", "mean": -2.52, "tensor": [[-2.66, -0.78, 0.75], [-0.82, -2.5, 0.63], [0.64, 0.58, -2.39]]}, {"site": "O11", "mean": -2.16, "tensor": [[-1.8, 0.35, -0.89], [0.46, -1.76, 0.51], [-1.07, 0.48, -2.93]]}, {"site": "O12", "mean": -2.43, "tensor": [[-1.69, -0.01, -0.23], [-0.14, -3.57, -0.59], [-0.26, -0.65, -2.03]]}, {"site": "O13", "mean": -2.17, "tensor": [[-1.81, -0.35, 0.9], [-0.47, -1.76, 0.52], [1.07, 0.48, -2.95]]}, {"site": "O14", "mean": -2.51, "tensor": [[-2.67, 0.74, -0.65], [0.84, -2.45, 0.63], [-0.65, 0.64, -2.42]]}, {"site": "O15", "mean": -2.49, "tensor": [[-1.89, 0.39, 0.2], [0.34, -3.06, -0.94], [0.14, -0.85, -2.52]]}, {"site": "O16", "mean": -2.51, "tensor": [[-3.09, -0.51, 0.94], [-0.46, -1.9, 0.41], [0.87, 0.34, -2.54]]}, {"site": "O17", "mean": -2.45, "tensor": [[-3.01, 0.41, -0.79], [0.36, -1.85, 0.33], [-0.73, 0.29, -2.49]]}, {"site": "O18", "mean": -2.18, "tensor": [[-2.15, 0.46, 0.09], [0.47, -2.7, 0.04], [0.12, 0.05, -1.71]]}, {"site": "O19", "mean": -2.47, "tensor": [[-1.84, -0.34, -0.23], [-0.29, -3.11, -0.86], [-0.2, -0.8, -2.46]]}, {"site": "O20", "mean": -2.42, "tensor": [[-3.17, -0.72, 0.62], [-0.82, -2.05, 0.03], [0.69, 0.1, -2.03]]}, {"site": "O21", "mean": -2.43, "tensor": [[-1.69, 0.01, 0.24], [0.14, -3.56, -0.59], [0.26, -0.65, -2.03]]}, {"site": "O22", "mean": -2.51, "tensor": [[-1.87, -0.32, -0.19], [-0.34, -3.1, -1.01], [-0.18, -0.88, -2.56]]}]}, "structure": {"cell": {"a": 5.952, "b": 5.962, "c": 19.284, "alpha": 81.7, "beta": 82.42, "gamma": 60.09}, "sites": [["Sr", "1a", 0, 0, 0], ["Sr", "1a", 0.0257, 0.081, 0.8166], ["Sr", "1a", 0.177, 0.2625, 0.402], ["Sr", "1a", 0.2273, 0.3586, 0.2186], ["Sr", "1a", 0.3091, 0.3161, 0.0301], ["Sr", "1a", 0.3882, 0.4441, 0.689], ["Sr", "1a", 0.4734, 0.5877, 0.5004], ["Sr", "1a", 0.5252, 0.6342, 0.3178], ["Sr", "1a", 0.6641, 0.7178, 0.9011], ["Sr", "1a", 0.6924, 0.7954, 0.7183], ["Sr", "1a", 0.8271, 0.8905, 0.5292], ["Sr", "1a", 0.8774, 0.0428, 0.1888], ["Nb", "1a", 0.0281, 0.2454, 0.6093], ["Nb", "1a", 0.342, 0.3997, 0.8596], ["Nb", "1a", 0.6742, 0.6796, 0.1093], ["Nb", "1a", 0.8483, 0.9568, 0.359], ["O", "1a", 0.0065, 0.6797, 0.1093], ["O", "1a", 0.0528, 0.5182, 0.7954], ["O", "1a", 0.0836, 0.0691, 0.2964], ["O", "1a", 0.0968, 0.6719, 0.9236], ["O", "1a", 0.1479, 0.7031, 0.4167], ["O", "1a", 0.1601, 0.0632, 0.529], ["O", "1a", 0.1831, 0.4761, 0.5817], ["O", "1a", 0.2153, 0.1081, 0.6901], ["O", "1a", 0.2337, 0.1548, 0.9126], ["O", "1a", 0.4443, 0.6453, 0.802], ["O", "1a", 0.4863, 0.8041, 0.0288], ["O", "1a", 0.5194, 0.0392, 0.1369], ["O", "1a", 0.5411, 0.5553, 0.1898], ["O", "1a", 0.5443, 0.2005, 0.3047], ["O", "1a", 0.5903, 0.1199, 0.7984], ["O", "1a", 0.6244, 0.8425, 0.422], ["O", "1a", 0.6283, 0.2911, 0.9244], ["O", "1a", 0.6967, 0.5777, 0.6097], ["O", "1a", 0.7522, 0.2404, 0.4214], ["O", "1a", 0.7976, 0.0904, 0.6361], ["O", "1a", 0.9023, 0.32, 0.0817], ["O", "1a", 0.9294, 0.6883, 0.2941]], "relaxed_in": "r²SCAN", "starting_structure": "a calculated one from the Alexandria database"}, "ground_state": {"method": "r²SCAN", "program": "dft", "energy_above_hull_meV_per_atom": 0, "magnetic_order": "none"}, "run_times": {"this_property": ["HSE06 single point (38 atoms, 9 k-points): 81 s on 16 vCPUs (Intel Xeon).", "HSE06 DFPT permittivity and Born charges with their ground state (38 atoms, 9 k-points, further k-points of its own for the field's response): 3.5 min on 32 vCPUs (Intel Xeon).", "Together these used 2.2 vCPU-hours."]}}